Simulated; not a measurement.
{"formula": "Y6As2P3S", "space_group": "C2/m", "property": "electric field gradients and quadrupole couplings", "method": {"name": "r²SCAN", "program": "dft", "known_error": "In our tests on 74 crystals, 83 quadrupole couplings of various elements lay typically 10% from the measured ones, and within 25% four times in five, though small ones can be far off."}, "notes": ["The gradients are for atoms at rest. Vzz is the tensor's principal value of largest size. A coupling is the size of eQVzz/h, for the isotope's tabulated quadrupole moment Q (Stone, IAEA, INDC(NDS)-0833, 2021). A site's number counts its element's sites in the structure's order."], "values": {"sites": {"Y1": {"Vzz_1e21_V_per_m2": 0.21, "asymmetry": 0.23}, "Y2": {"Vzz_1e21_V_per_m2": 4.09, "asymmetry": 0.01}, "Y3": {"Vzz_1e21_V_per_m2": -4.28, "asymmetry": 0.11}, "As": {"Vzz_1e21_V_per_m2": 0.67, "asymmetry": 0.34, "Vzz_axis": "at 22° to its shortest bond (to Y)", "isotope": "75As", "quadrupole_coupling_size_MHz": 5.02, "highest_NQR_line_MHz": 2.56}, "P1": {"Vzz_1e21_V_per_m2": 0.3, "asymmetry": 0.07}, "P2": {"Vzz_1e21_V_per_m2": -0.21, "asymmetry": 0.36}, "S": {"Vzz_1e21_V_per_m2": -0.79, "asymmetry": 0.59, "isotope": "33S", "quadrupole_coupling_size_MHz": 1.32, "highest_NQR_line_MHz": 0.7}}}, "structure": {"cell": {"a": 17.592, "b": 4.034, "c": 8.071, "beta": 103.32}, "sites": [["Y", "4i", 0.1654, 0, 0.0866], ["Y", "4i", 0.1682, 0, 0.5797], ["Y", "4i", 0.4984, 0, 0.7552], ["As", "4i", 0.3345, 0, 0.1691], ["P", "2a", 0, 0, 0], ["P", "4i", 0.3344, 0, 0.6656], ["S", "2c", 0, 0, 0.5]], "relaxed_in": "r²SCAN", "starting_structure": "a calculated one from the Alexandria database"}, "ground_state": {"method": "r²SCAN", "program": "dft", "energy_above_hull_meV_per_atom": 5, "magnetic_order": "none"}, "notes_on_the_results": {"notes": ["By Löwdin's projections, As's p orbital along the axis of Vzz holds 1.36 electrons, and the two across it 1.36 each on average. These counts move charge from anions to cations, so they compare only between sites with like neighbours, and to about 0.03 electron. In our tests an imbalance of under 0.2 electron followed the gradient poorly.", "At Y1, Y2, Y3, P1, P2 and S, a coarser mesh of k-points may change the gradient by up to a quarter, or by 0.04 × 10²¹ V/m² where it is small."]}, "run_times": {"this_property": ["r²SCAN single point with electric field gradients, 2 runs (12 atoms): 10 s (288 k-points) and 20 s (756 k-points) on 16 vCPUs (AMD EPYC).", "r²SCAN single point (12 atoms, 288 k-points): 14 s on 16 vCPUs (AMD EPYC).", "Together these used 12 vCPU-minutes."]}}